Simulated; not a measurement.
{"formula": "Ca2Ag2US6", "space_group": "C2/m", "property": "band gap", "method": {"name": "HSE06, without phonons or spin–orbit coupling, but for the values that name the coupling", "program": "dft", "known_error": "In our three tests on gaps that end in an empty f level, HSE06 without spin–orbit coupling lay 0 to 1.1 eV above the measured optical gap."}, "notes": ["The change that spin–orbit coupling makes to the gap is from HSE06 made self-consistent with it.", "Coordinates of k are in the reciprocal axes of the conventional cell."], "values": {"band_gap_eV": 1.6, "gap_type": "direct", "valence_top_at": "zone-boundary point k = (0, 1, 0.5)", "conduction_bottom_at": "zone-boundary point k = (0, 1, 0.5)", "least_direct_gap_eV": 1.6, "band_gap_with_spin_orbit_eV": 1.46, "gap_type_with_spin_orbit": "indirect, but nearly direct", "least_direct_gap_with_spin_orbit_eV": 1.47}, "structure": {"cell": {"a": 7.019, "b": 12.079, "c": 6.309, "beta": 103.18}, "sites": [["Ag", "4g", 0, 0.1276, 0], ["Ca", "4h", 0, 0.3321, 0.5], ["U", "2c", 0, 0, 0.5], ["S", "4i", 0.262, 0, 0.2759], ["S", "8j", 0.2043, 0.1547, 0.732]], "relaxed_in": "r²SCAN+rVV10", "starting_structure": "a calculated one from the Alexandria database"}, "ground_state": {"method": "r²SCAN+rVV10", "program": "dft", "energy_above_hull_meV_per_atom": 63, "band_gap_eV": 0.51, "band_gap_with_spin_orbit_eV": 0.38, "magnetic_order": "none"}, "notes_on_the_results": {"notes": ["The coupling changes the ground state's gap by at most a third, and on average narrows its direct gaps by under a third of the least one, so the bands are taken not to be inverted by it."]}, "run_times": {"this_property": ["HSE06 single point with band energies, 3 runs (11 atoms): from 71 s (24 k-points, bands at 4 k-points) to 4.3 min (80 k-points, bands at 5 k-points) on 16 vCPUs, summing to 7.6 min.", "HSE06+SOC single point with band energies (11 atoms, 36 k-points, bands at 2 k-points): 13 min on 16 vCPUs (AMD EPYC).", "Together these used 5.5 vCPU-hours."]}}